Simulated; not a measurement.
{"molecule": "Nb(NMe2)4", "what": "The cross section and rate for the ionisation of tetrakis(dimethylamido)niobium by electrons, with its polarisability, in the gas", "formula": "C8H24N4Nb", "ligands": {"NMe2": "dimethylamido"}, "about": "Each species is calculated as one molecule in vacuum, in its lowest form found. Molecules are chosen to fill series, and some have never been made.", "series": ["The ions of M(NMe2)4, in the gas", "The ions of NbX4, in the gas", "The ions of Nb(NMe2)ₙ, in the gas"], "method": {"structure": "The lowest form found of the neutral, a doublet, from starts that the learned potential OrbMol-v2 proposed. It was relaxed in ωB97X-D3(BJ), in PySCF.", "cross_section": "The binary-encounter-Bethe (BEB) model of Kim and Rudd (Phys. Rev. A 50, 3954), a formula with no fitted constant, on the binding and kinetic energies of Hartree–Fock orbitals from PySCF 2.15.1. Those are in def2-TZVP. The level with the largest share (99%) of the orbital that ωB97X-D3(BJ)'s ion lacks is moved to ωB97M-V's vertical ionisation energy, as is any that lies above that, and the others keep Hartree–Fock's energies, which are often too deep. The rates depend strongly on those levels, so they're rougher than the peak. It's the total over all the ions that a collision gives, but leaves out excitation followed by autoionisation. Orbitals of like energies are listed together. Atoms beyond Ne have that basis uncontracted, and SBKJC core potentials, after Huo and Kim (Chem. Phys. Lett. 319, 576). Ionisation from those cores is left out.", "on_G₀W₀'s_levels": "The same sum, on ωB97X-D3(BJ)'s orbitals in that basis, with their binding energies from PySCF's G₀W₀ (density-fitted, by analytic continuation), and with no level moved. Each estimates a band of the photoelectron spectrum, without spin–orbit coupling, though beyond about 20 eV a real band often breaks up into satellites. Levels that DFT puts deeper than 40 eV only keep DFT's energies, and are marked so. A level's make-up is Löwdin's, in the free atoms' orbitals. Each spin has levels of its own, which only roughly stand for the ion's multiplets.", "dipole_and_polarisability": "ωB97M-V without its VV10 term, in PySCF, with all electrons in x2c-TZVPPall and diffuse functions. The polarisability is the electronic part alone, from the dipole in small static fields."}, "checks_against_measurements": ["On 1 measured peak cross section of a transition metal's compound, BEB on Hartree–Fock's levels is off by 0.30 Å² (2.0%), but that is too few to judge. BEB on G₀W₀'s levels is off by 9.7%.", "The rates, and the cross sections away from the peak, aren't checked.", "On 23 measured first photoelectron bands of transition metals' compounds (mostly closed shells), G₀W₀ is off by a mean of 0.25 eV (2.6%) and at most 0.7 eV, which passes the limit of 5% that was set beforehand. Their deeper levels aren't checked.", "On 16 measured polarisabilities (of hydrides, halides, three metallocenes and OsO4), ωB97M-V is off by a mean of 0.31 Å³ (3.6%), which passes the limit of 6% that was set beforehand, as do its trends. It had no case like this one, so this counts as unchecked."], "vertical_ionisation_energy_eV": {"ωB97M-V": 5.73, "PBE0-D3(BJ)": 5.61, "r²SCAN-D4": 5.43, "B2GP-PLYP-D3(BJ)": 5.39}, "Hartree–Fock_orbitals_[binding_eV,kinetic_eV,electrons]": [[8.6, 53.2, 1, "moved to the ionisation energy"], [8.7, 41.4, 2], [8.9, 41.2, 3], [9.2, 40.4, 1], [10.3, 37.0, 2], [12.2, 42.3, 6], [12.8, 40.4, 2], [13.6, 33.6, 8], [14.4, 27.4, 8], [15.9, 34.1, 6], [16.4, 32.9, 2], [16.5, 27.4, 7], [16.7, 26.3, 3], [16.8, 29.3, 4], [17.3, 26.7, 2], [22.2, 39.9, 8], [25.6, 36.7, 8], [31.6, 47.2, 8], [44.5, 45.0, 2], [45.8, 45.0, 2], [47.0, 44.7, 2], [75.1, 30.9, 2], [305.9, 436.0, 16], [422.3, 601.9, 8]], "BEB_cross_section_Å²": {"8 eV": 0.383, "10 eV": 1.17, "12 eV": 2.52, "15 eV": 5.48, "20 eV": 12.9, "30 eV": 24.2, "50 eV": 33.8, "70 eV": 36.0, "100 eV": 35.2, "200 eV": 28.1, "500 eV": 16.6, "1000 eV": 10.1}, "its_peak": {"eV": 76, "Å²": 36.1}, "BEB_rate_coefficient_for_Maxwellian_electrons_m³_per_s": {"kT = 2 eV": {"value": 1.7e-15, "with_the_methods'_highest_and_lowest_ionisation_energies": [1.7e-15, 1.9e-15]}, "kT = 3 eV": {"value": 9.4e-15, "with_the_methods'_highest_and_lowest_ionisation_energies": [9.4e-15, 1e-14]}, "kT = 5 eV": {"value": 5.1e-14, "with_the_methods'_highest_and_lowest_ionisation_energies": [5.1e-14, 5.2e-14]}, "kT = 10 eV": {"value": 2.5e-13, "with_the_methods'_highest_and_lowest_ionisation_energies": [2.5e-13, 2.5e-13]}}, "on_G₀W₀'s_levels": {"G₀W₀_levels_[binding_eV,kinetic_eV,electrons,make-up]": [[5.8, 51.1, 1, "89% Nb 4d"], [7.7, 43.1, 4, "73% N 2p"], [8.0, 41.3, 2, "72% N 2p"], [9.1, 37.9, 2, "49% N 2p, 26% Nb 4d"], [10.9, 44.0, 6, "44% N 2p, 21% C 2p"], [11.4, 41.9, 2, "38% N 2p, 20% Nb 4d"], [12.7, 34.0, 8, "53% C 2p, 34% H 1s"], [13.5, 28.0, 8, "59% C 2p, 38% H 1s"], [14.6, 34.9, 6, "49% C 2p, 28% N 2p"], [14.9, 33.9, 2, "45% C 2p, 26% N 2p"], [15.0, 28.3, 6, "51% C 2p, 25% H 1s"], [15.2, 26.5, 4, "51% C 2p, 24% H 1s"], [15.3, 29.4, 4, "49% C 2p, 24% H 1s"], [15.8, 26.7, 2, "48% C 2p, 23% H 1s"], [19.5, 41.0, 8, "32% H 1s, 22% C 2p"], [22.5, 37.9, 8, "48% C 2s, 32% H 1s"], [26.7, 47.7, 8, "41% N 2s, 27% C 2s"], [38.7, 44.8, 2, "95% Nb 4p"], [40.9, 44.8, 4, "96% Nb 4p", "DFT's"], [65.7, 31.0, 2, "95% Nb 4s", "DFT's"], [279.9, 435.5, 16, "99% C 1s", "DFT's"], [391.3, 601.4, 8, "100% N 1s", "DFT's"]], "BEB_cross_section_Å²": {"8 eV": 0.503, "10 eV": 2.16, "12 eV": 4.17, "15 eV": 8.38, "20 eV": 17.7, "30 eV": 30.5, "50 eV": 40.6, "70 eV": 42.5, "100 eV": 41.0, "200 eV": 32.3, "500 eV": 18.8, "1000 eV": 11.4}, "its_peak": {"eV": 71, "Å²": 42.5}, "BEB_rate_coefficient_for_Maxwellian_electrons_m³_per_s": {"kT = 2 eV": 2.7e-15, "kT = 3 eV": 1.4e-14, "kT = 5 eV": 7.2e-14, "kT = 10 eV": 3.2e-13}, "agreement": "Its first level, at 5.78 eV, is 1% above ωB97M-V's vertical ionisation energy. Its peak is 18% above that on Hartree–Fock's levels, and its rate at kT = 3 eV is 52% above theirs."}, "in_ωB97M-V": {"dipole_moment_D": 0.0, "mean_polarisability_Å³": 28.2}, "atoms_in_ωB97X-D3(BJ)_Å": "Nb 0.000 0.000 0.000; C 1.013 2.756 0.764; N 0.050 1.704 1.028; C -0.641 1.883 2.290; H 1.541 2.563 -0.184; H 0.521 3.745 0.678; H 1.774 2.835 1.566; H 0.061 1.931 3.146; H -1.334 1.045 2.469; H -1.237 2.817 2.299; C -2.071 -2.215 -0.058; N -1.815 -0.803 0.152; C -3.030 -0.011 0.170; H -1.122 -2.774 -0.101; H -2.618 -2.402 -1.004; H -2.676 -2.646 0.764; H -3.695 -0.305 1.007; H -2.788 1.057 0.296; H -3.611 -0.120 -0.767; C 0.930 -0.634 -2.818; N 0.422 0.375 -1.909; C -0.029 1.571 -2.595; H 1.820 -0.273 -3.370; H 0.174 -0.934 -3.571; H 1.227 -1.537 -2.260; H -0.439 2.295 -1.873; H 0.802 2.069 -3.134; H -0.819 1.349 -3.341; C 1.090 -2.111 1.887; N 1.343 -1.275 0.729; C 2.746 -1.238 0.363; H 1.358 -3.168 1.693; H 1.669 -1.781 2.773; H 0.021 -2.082 2.154; H 2.899 -0.566 -0.497; H 3.384 -0.878 1.194; H 3.117 -2.242 0.073", "run_times": ["ωB97X-D3(BJ) relaxations of a neutral species, with its vibrations, and its single points in four functionals and with spin–orbit coupling, and its ions at that structure, its Hartree–Fock orbitals and its dipole in small fields, in PySCF (37 atoms): 4,546 s on 16 vCPUs (AMD EPYC).", "ωB97X-D3(BJ) single points of a neutral and its cation, with the neutral's Hartree–Fock orbitals and G0W0 levels, in PySCF (37 atoms): 1,286 s on 32 vCPUs (Intel Xeon)."]}